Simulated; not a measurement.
{"formula": "PtInTe", "space_group": "Pca2_1", "property": "relaxed structure and formation energy", "method": {"name": "r²SCAN", "program": "our DFT code", "known_error": "On compounds other than oxides and halides in our tests, it missed measured formation enthalpies by 0.06 eV per atom and volumes by 1.6% on average. Its competing phases and elements may have used any of our builds. Put on one zero, their energies agreed within 0.13 meV per atom in nine of ten, but about one magnetic run in fifty ended in another state."}, "notes": ["A learned potential took the relaxation's first steps, and DFT finished it. No distortion of lower symmetry was looked for, except any that an order of spins or orbitals brings, so the crystal may be unstable against one.", "The values with spin–orbit coupling rest on a further run, with no atom moved. All the others leave it out. In our tests on six compounds, our DFT code and VASP differed by 0.01 eV per atom on average in the coupling's effect on the formation energy.", "The hull is built from a list of measured and predicted phases of these elements, in the same method. Most of those were relaxed by a learned potential and then loosely by DFT, which in a few left the potential's cell as it was.", "In our tests the cohesive energies of 22 transition metals missed by 0.4 eV per atom on average, and a compound carries its elements' errors in proportion.", "The states at the Fermi level are averaged over about 0.1 eV.", "The formation energy is relative to fcc Pt, tetragonal In and trigonal Te."], "structure": {"cell": {"a": 6.737, "b": 6.259, "c": 6.703}, "sites": [["Pt", "4a", 0.0086, 0.2401, 0], ["In", "4a", 0.1516, 0.6304, 0.1417], ["Te", "4a", 0.1241, 0.1412, 0.3704]], "relaxed_in": "r²SCAN", "before_relaxation": {"source": "a calculated one from the Alexandria database", "space_group": "Pca2_1", "cell": {"a": 6.787, "b": 6.332, "c": 6.721}, "sites": [["Pt", "4a", 0.0101, 0.2386, 0], ["In", "4a", 0.1537, 0.6282, 0.1421], ["Te", "4a", 0.1242, 0.1392, 0.3717]]}}, "values": {"formation_energy_eV_per_atom": -0.436, "energy_above_hull_meV_per_atom": 110, "cohesive_energy_eV_per_atom": 3.89, "band_gap_eV": 0.0, "states_at_fermi_level_per_eV_per_atom": 0.58, "unenhanced_sommerfeld_coefficient_mJ_per_K2_per_mol_of_atoms": 1.38, "density_g_per_cm3": 10.28, "volume_Å3_per_atom": 23.55, "magnetic_order": "none", "formation_energy_with_spin_orbit_eV_per_atom": -0.415, "band_gap_with_spin_orbit_eV": 0.0, "states_at_fermi_level_with_spin_orbit_per_eV_per_atom": 0.57, "dimensions_of_bonding": 3, "is_polar": true, "nearest_neighbours_Å": {"Pt–Te": 2.67, "Pt–In": 2.71}, "neighbours": {"Pt": "3 Te (1 at 2.67 and 2 at 2.69 Å) and 3 In (1 at 2.71, 1 at 2.75 and 1 at 2.79 Å)", "In": "3 Pt (1 at 2.71, 1 at 2.75 and 1 at 2.79 Å) and 3 Te (1 at 2.97, 1 at 3.43 and 1 at 3.55 Å) [2 more Te at 3.81 to 3.87 Å]", "Te": "3 Pt (1 at 2.67 and 2 at 2.69 Å) and 3 In (1 at 2.97, 1 at 3.43 and 1 at 3.55 Å)"}, "shortest_distances_of_other_pairs_Å": {"In–In": 3.6}, "lowest_mixture_of_other_formulas": [{"formula": "Pt2InTe3", "space_group": "P-3m1", "share_of_atoms": 0.452, "formation_energy_eV_per_atom": -0.496, "structure_is_by_analogy": true}, {"formula": "PtIn", "space_group": "P6_3/mmc", "share_of_atoms": 0.366, "formation_energy_eV_per_atom": -0.626, "structure_is_from": "OQMD"}, {"formula": "In7Te10", "space_group": "R32", "share_of_atoms": 0.183, "formation_energy_eV_per_atom": -0.462, "structure_is_from": "the Materials Project"}], "energy_above_that_mixture_meV_per_atom": 101}, "notes_on_the_results": {"notes": ["Through its 3 Te, Pt shares an edge with 1 In, and corners with 6 Pt (Pt–Te–Pt 114 to 121°) and 7 In. Through its 3 Te, In shares an edge with 1 Pt, and corners with 7 Pt and 6 In (In–Te–In 83 to 137°).", "The crystal lies 110 meV per atom above another structure of this formula, one built by analogy in space group Pbca. That structure has a formation energy of −0.546 eV per atom and 23.1 Å³ per atom, and is listed with 24 atoms in its primitive cell. On its own mesh of k-points, that structure's gap is 0.1 eV in r²SCAN (a full calculation, which looks between those k-points, may find it up to 1 eV narrower, or closed).", "No lower state came from starting with parallel or opposed spins."]}, "run_times": {"relaxation_and_ground_state": ["The learned potential PET-MAD, first guess at the structure, which DFT may not use (12 atoms): 11 s on 4 vCPUs (AMD EPYC).", "Our DFT code, r²SCAN single point, 6 runs (12 atoms): from 34 s (128 k-points, light settings) to 74 s (108 k-points, spin-polarised, light settings) on 4 vCPUs (Intel Xeon), summing to 5.4 min.", "Our DFT code, r²SCAN single point, 6 runs: from 15 s (12 atoms, 108 k-points, spin-polarised, light settings) to 30 s (24 atoms, 64 k-points, spin-polarised, light settings) on 16 vCPUs (Intel Xeon), summing to 2.4 min.", "Our DFT code, r²SCAN relaxation, 2 runs (12 atoms): 27 s (128 k-points, 6 steps) and 51 s (336 k-points, 5 steps) on 16 vCPUs (Intel Xeon).", "Our DFT code, r²SCAN single point with band energies (12 atoms, 160 k-points, bands at 158 k-points): 24 s on 16 vCPUs (Intel Xeon).", "Our DFT code, r²SCAN single point with density of states (12 atoms, 90 k-points, 720-point k-mesh for the density of states): 22 s on 16 vCPUs (Intel Xeon).", "Our DFT code, r²SCAN+SOC single point with density of states (12 atoms, 90 k-points, 720-point k-mesh for the density of states): 81 s on 16 vCPUs (Intel Xeon).", "Together these used 1.9 vCPU-hours."]}}